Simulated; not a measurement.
{"material": "TiNi₂Ga on SiGe(001)", "family": "metallic compounds on silicon and germanium", "design": {"semiconductor": "SiGe", "face": "(001)", "contact": "TiNi2Ga"}, "name": "TiNi₂Ga on SiGe(001)", "semiconductor": "SiGe", "semiconductor_face": "(001)", "contact": "TiNi2Ga", "contact_structure": "relaxed from COD 1522461", "contact_space_group": "Fm-3m", "spin": "none, so any magnetic order is left out", "terminating_element": null, "segregated_element": null, "method": "Periodic cells of alternating semiconductor and contact, each with two interfaces and its own orientation of the contact, which takes the strain. The learned potential PET-MAD chose each cell's endings and arrangement. Our DFT code then relaxed all but the semiconductor's middle in r²SCAN (PAW, 480 eV). A barrier joins r²SCAN's Fermi level to the bulk's HSE06 band edges through the electrostatic potential in that middle, with spin–orbit coupling in the valence edge. It and the interface energy are means of the cell's two interfaces. The interface energy is against the bulk semiconductor and the strained contact, whose strain energy is the learned potential's, at the chemical potentials given, which are in the middle of any range that is left free, and against the pure element for any added atoms. That with no reservoir has each cell at the potentials that favour it least, of those that the two crystals allow. A relaxation has settled once its forces are under 0.12 eV/Å and the next step promises under 0.03 eV, or once they are under 0.35 eV/Å and two steps have gained under 0.03 eV.", "check_against_measurements": {"summary": "This method failed its comparison with measurements on such contacts. Against published barriers of 12 compound contacts on Si and Ge, half of them sputtered nitrides and most with one reading, it was 0.30 eV off (root mean square). The difference between two contacts was 0.36 eV off, which is worse than the 0.26 eV of predicting none, and had the right sign in only 7 of 18 pairs that differ by 0.2 eV or more. Three of the nitrides, including the worst miss, had an amorphous layer at the interface, which the calculation lacks, but it fails without them too. SiGe and interface energies are unchecked. So these values are this method's, and aren't known to be a real contact's.", "properties": {}}, "notes": ["every interface is clean and at 0 K; the search lets the outer 3 to 4 Å of each crystal mix, which for a reactive metal can take up most or all of the contact, as that may be only 11 Å thick", "the search is short and can miss the lowest arrangement, and the barriers have no image lowering or band bending", "the k-mesh is shifted to leave out the zone's centre, so states at a band's very edge aren't sampled; a negative barrier means that the Fermi level lies in the band, and its size is rough", "VASP supplied the band edges' small steps from the k-mesh to the true extrema, and the spin–orbit shift", "SiGe is an ordered crystal, which stands for the alloy with equal parts"], "caution": "Some of these results are doubtful; see the notes after them.", "electron_barrier_eV": 0.48, "hole_barrier_eV": 0.56, "hse06_band_gap_eV": 1.03, "interface_energy_J_per_m2": 0.47, "interface_energy_with_no_reservoir_J_per_m2": 1.05, "values_are": "means over the cells", "cells_without_a_result": 0, "barrier_standard_error_eV": 0.1, "barrier_standard_error_is": "from the 0.14 eV by which such a contact's cells usually scatter", "chemical_potentials_against_the_elements_eV": {"Si": 0.01, "Ge": 0.01, "Ti": -0.75, "Ni": -0.37, "Ga": -0.75}, "cells": [{"contact_face": "(100)", "contact_strains_percent": [-4.9, -4.9], "area_angstrom2": 61.5, "formula": "Ga16Ge36Ni40Si40Ti18", "electron_barrier_eV": 0.48, "hole_barrier_eV": 0.56, "interface_energy_J_per_m2": 0.37, "rough_electron_barriers_at_the_semiconductors_upper_and_lower_faces_from_the_field_in_its_middle_eV": [0.54, 0.41], "k_mesh": [4, 4, 1], "largest_force_eV_per_angstrom": 0.079, "relaxation_settled": true, "thickest_mixed_layer_angstrom": 0.0, "contact_atoms": 74, "contact_atoms_over_3.6_angstrom_from_the_semiconductors": 48, "structure_from_the_learned_potential": {"lattice_angstrom": [[7.841, 0.0, 0.0], [0.0, 7.841, 0.0], [-3.921, 3.908, 40.355]], "species": ["Ni", "Ni", "Ni", "Ni", "Ni", "Ni", "Ni", "Ni", "Ga", "Ga", "Ga", "Ga", "Ti", "Ti", "Ti", "Ti", "Ni", "Ni", "Ni", "Ni", "Ni", "Ni", "Ni", "Ni", "Si", "Si", "Si", "Si", "Ti", "Ge", "Ge", "Ge", "Ge", "Si", "Si", "Si", "Si", "Ge", "Ge", "Ge", "Ge", "Si", "Si", "Si", "Si", "Ge", "Ge", "Ge", "Ge", "Si", "Si", "Si", "Si", "Ge", "Ge", "Ge", "Ge", "Si", "Si", "Si", "Si", "Ge", "Ge", "Ge", "Ge", "Si", "Si", "Si", "Si", "Ge", "Ge", "Ge", "Ge", "Si", "Si", "Si", "Si", "Ge", "Ge", "Ge", "Ge", "Si", "Si", "Si", "Si", "Ge", "Ge", "Ge", "Ge", "Si", "Si", "Si", "Si", "Ge", "Ge", "Ge", "Ge", "Si", "Si", "Si", "Si", "Ti", "Ni", "Ni", "Ni", "Ni", "Ni", "Ni", "Ni", "Ni", "Ti", "Ti", "Ti", "Ti", "Ga", "Ga", "Ga", "Ga", "Ni", "Ni", "Ni", "Ni", "Ni", "Ni", "Ni", "Ni", "Ga", "Ga", "Ga", "Ga", "Ti", "Ti", "Ti", "Ti", "Ni", "Ni", "Ni", "Ni", "Ni", "Ni", "Ni", "Ni", "Ga", "Ga", "Ga", "Ga", "Ti", "Ti", "Ti", "Ti"], "cartesian_positions_angstrom": [[3.953, 1.973, -16.334], [7.807, 1.97, -16.326], [1.952, 7.822, -16.329], [1.956, 3.948, -16.316], [7.849, 5.88, -16.306], [3.911, 5.876, -16.32], [5.884, 3.923, -16.29], [5.887, 7.846, -16.3], [1.96, 1.963, -14.84], [5.877, 5.888, -14.803], [1.962, 5.888, -14.77], [5.876, 1.963, -14.733], [3.909, 3.869, -14.673], [0.008, 3.866, -14.67], [3.907, 0.061, -14.677], [0.009, 0.064, -14.673], [5.877, 7.647, -13.17], [5.878, 4.129, -13.169], [0.028, 5.887, -13.105], [3.893, 5.886, -13.103], [1.958, 4.125, -13.116], [1.958, 7.649, -13.112], [3.176, 1.964, -12.758], [0.749, 1.964, -12.75], [3.972, 3.915, -11.931], [7.788, 3.916, -11.932], [3.973, 0.016, -11.932], [7.784, 0.015, -11.933], [5.882, 1.967, -11.939], [3.897, 5.886, -10.468], [0.028, 5.887, -10.468], [3.822, 1.967, -10.346], [0.104, 1.966, -10.344], [5.883, 5.883, -9.12], [1.963, 5.886, -9.076], [5.883, 1.962, -9.041], [1.964, 1.966, -8.89], [5.881, 3.954, -7.677], [5.881, 7.81, -7.677], [1.962, 7.791, -7.602], [1.961, 3.979, -7.601], [3.94, 3.927, -6.245], [3.94, -0.004, -6.246], [-0.02, 3.926, -6.246], [-0.019, -0.004, -6.246], [3.921, 5.881, -4.852], [3.921, 1.96, -4.852], [0.0, 5.881, -4.852], [0.0, 1.96, -4.852], [5.881, 1.96, -3.465], [5.881, 5.881, -3.465], [1.96, 1.96, -3.465], [1.96, 5.881, -3.465], [5.881, 3.921, -2.079], [5.881, 0.0, -2.079], [1.96, 3.921, -2.079], [1.96, 0.0, -2.079], [0.0, 0.0, -0.693], [0.0, 3.921, -0.693], [3.921, 0.0, -0.693], [3.921, 3.921, -0.693], [0.0, 1.96, 0.693], [0.0, 5.881, 0.693], [3.921, 1.96, 0.693], [3.921, 5.881, 0.693], [1.96, 5.881, 2.079], [1.96, 1.96, 2.079], [5.881, 5.881, 2.079], [5.881, 1.96, 2.079], [1.96, 0.0, 3.465], [1.96, 3.921, 3.465], [5.881, 0.0, 3.465], [5.881, 3.921, 3.465], [3.921, 3.921, 4.852], [3.921, 0.0, 4.852], [7.841, 3.921, 4.852], [7.841, 0.0, 4.852], [3.92, 5.884, 6.246], [3.92, 1.955, 6.246], [7.841, 5.886, 6.242], [7.841, 1.953, 6.242], [5.882, 1.941, 7.636], [5.882, 5.893, 7.636], [1.958, 5.893, 7.636], [1.958, 1.942, 7.637], [5.914, 3.915, 8.999], [1.929, 3.917, 9.0], [5.904, 7.836, 9.061], [1.936, 7.836, 9.061], [3.921, 3.914, 10.329], [7.841, 3.913, 10.43], [3.919, 7.834, 10.439], [7.84, 7.832, 10.496], [3.919, 5.82, 11.737], [3.922, 2.005, 11.737], [7.838, 5.839, 11.84], [0.0, 1.982, 11.839], [1.965, 5.851, 13.294], [1.966, 1.963, 13.296], [5.866, 1.962, 13.293], [5.864, 5.854, 13.295], [3.915, 7.831, 13.805], [3.916, 2.651, 14.154], [3.915, 5.164, 14.156], [1.343, 7.828, 14.195], [6.484, 7.828, 14.201], [7.835, 5.74, 14.484], [7.836, 2.079, 14.481], [1.83, 3.908, 14.613], [6.003, 3.909, 14.61], [2.065, 5.99, 16.007], [2.062, 1.832, 16.012], [5.769, 5.988, 16.01], [5.772, 1.834, 16.01], [-0.004, 3.908, 16.164], [7.838, 7.832, 16.209], [3.916, 3.908, 16.21], [3.918, 7.834, 16.417], [5.891, 3.912, 17.643], [1.944, 3.914, 17.646], [7.837, 1.956, 17.694], [7.839, 5.863, 17.685], [1.902, 7.824, 17.802], [5.934, 7.83, 17.8], [3.924, 1.999, 17.804], [3.918, 5.822, 17.795], [5.898, 5.843, 19.299], [5.899, 1.976, 19.301], [1.939, 5.843, 19.302], [1.939, 1.976, 19.285], [7.836, 3.914, 19.27], [7.836, 7.826, 19.322], [3.92, 3.914, 19.313], [3.919, 7.827, 19.308], [1.944, 3.905, 20.892], [1.959, 7.839, 20.846], [5.896, 3.915, 20.905], [5.88, 7.827, 20.858], [7.836, 5.852, 20.909], [7.846, 1.968, 20.89], [3.923, 5.867, 20.871], [3.912, 1.954, 20.852], [3.914, 3.906, 22.458], [3.915, 7.836, 22.444], [7.844, 3.906, 22.488], [7.844, 7.835, 22.453], [5.871, 1.943, 22.456], [5.871, 5.88, 22.475], [1.964, 1.943, 22.471], [1.964, 5.88, 22.459]]}, "structure_relaxed_in_r2scan": {"lattice_angstrom": [[7.841, 0.0, 0.0], [0.0, 7.841, 0.0], [-3.924, 3.907, 40.405]], "species": ["Ni", "Ni", "Ni", "Ni", "Ni", "Ni", "Ni", "Ni", "Ga", "Ga", "Ga", "Ga", "Ti", "Ti", "Ti", "Ti", "Ni", "Ni", "Ni", "Ni", "Ni", "Ni", "Ni", "Ni", "Si", "Si", "Si", "Si", "Ti", "Ge", "Ge", "Ge", "Ge", "Si", "Si", "Si", "Si", "Ge", "Ge", "Ge", "Ge", "Si", "Si", "Si", "Si", "Ge", "Ge", "Ge", "Ge", "Si", "Si", "Si", "Si", "Ge", "Ge", "Ge", "Ge", "Si", "Si", "Si", "Si", "Ge", "Ge", "Ge", "Ge", "Si", "Si", "Si", "Si", "Ge", "Ge", "Ge", "Ge", "Si", "Si", "Si", "Si", "Ge", "Ge", "Ge", "Ge", "Si", "Si", "Si", "Si", "Ge", "Ge", "Ge", "Ge", "Si", "Si", "Si", "Si", "Ge", "Ge", "Ge", "Ge", "Si", "Si", "Si", "Si", "Ti", "Ni", "Ni", "Ni", "Ni", "Ni", "Ni", "Ni", "Ni", "Ti", "Ti", "Ti", "Ti", "Ga", "Ga", "Ga", "Ga", "Ni", "Ni", "Ni", "Ni", "Ni", "Ni", "Ni", "Ni", "Ga", "Ga", "Ga", "Ga", "Ti", "Ti", "Ti", "Ti", "Ni", "Ni", "Ni", "Ni", "Ni", "Ni", "Ni", "Ni", "Ga", "Ga", "Ga", "Ga", "Ti", "Ti", "Ti", "Ti"], "cartesian_positions_angstrom": [[3.94, 1.977, -16.318], [7.821, 1.968, -16.314], [1.95, 7.852, -16.352], [1.958, 3.916, -16.345], [7.847, 5.877, -16.346], [3.917, 5.868, -16.356], [5.882, 3.919, -16.323], [5.892, 7.848, -16.337], [1.961, 1.962, -14.791], [5.879, 5.886, -14.809], [1.963, 5.885, -14.795], [5.878, 1.962, -14.724], [3.91, 3.892, -14.697], [0.01, 3.889, -14.699], [3.912, 0.034, -14.707], [0.008, 0.038, -14.701], [5.879, 7.702, -13.219], [5.882, 4.065, -13.222], [0.018, 5.886, -13.131], [3.903, 5.887, -13.124], [1.96, 4.125, -13.132], [1.962, 7.646, -13.133], [3.164, 1.965, -12.675], [0.764, 1.965, -12.669], [3.995, 3.937, -11.943], [7.768, 3.937, -11.942], [3.993, -0.006, -11.945], [7.768, -0.007, -11.944], [5.883, 1.964, -11.958], [3.887, 5.886, -10.462], [0.034, 5.886, -10.462], [3.805, 1.968, -10.355], [0.115, 1.966, -10.355], [5.881, 5.883, -9.109], [1.961, 5.884, -9.057], [5.88, 1.962, -9.047], [1.96, 1.963, -8.867], [5.881, 3.948, -7.677], [5.88, 7.818, -7.677], [1.96, 7.786, -7.594], [1.96, 3.98, -7.594], [3.939, 3.923, -6.243], [3.938, -0.002, -6.243], [-0.018, 3.923, -6.243], [-0.018, -0.002, -6.243], [3.921, 5.881, -4.852], [3.921, 1.96, -4.852], [0.0, 5.881, -4.852], [0.0, 1.96, -4.852], [5.881, 1.96, -3.465], [5.881, 5.881, -3.465], [1.96, 1.96, -3.465], [1.96, 5.881, -3.465], [5.881, 3.921, -2.079], [5.881, 0.0, -2.079], [1.96, 3.921, -2.079], [1.96, 0.0, -2.079], [0.0, 0.0, -0.693], [0.0, 3.921, -0.693], [3.921, 0.0, -0.693], [3.921, 3.921, -0.693], [0.0, 1.96, 0.693], [0.0, 5.881, 0.693], [3.921, 1.96, 0.693], [3.921, 5.881, 0.693], [1.96, 5.881, 2.079], [1.96, 1.96, 2.079], [5.881, 5.881, 2.079], [5.881, 1.96, 2.079], [1.96, 0.0, 3.465], [1.96, 3.921, 3.465], [5.881, 0.0, 3.465], [5.881, 3.921, 3.465], [3.921, 3.921, 4.852], [3.921, 0.0, 4.852], [7.841, 3.921, 4.852], [7.841, 0.0, 4.852], [3.92, 5.886, 6.242], [3.92, 1.955, 6.242], [7.841, 5.887, 6.241], [7.841, 1.953, 6.241], [5.881, 1.941, 7.63], [5.881, 5.896, 7.631], [1.959, 5.896, 7.631], [1.959, 1.94, 7.631], [5.906, 3.918, 8.985], [1.935, 3.918, 8.984], [5.894, 7.839, 9.056], [1.945, 7.838, 9.057], [3.92, 3.917, 10.316], [7.841, 3.918, 10.397], [3.92, 7.837, 10.441], [7.84, 7.838, 10.468], [3.919, 5.814, 11.747], [3.921, 2.018, 11.746], [7.84, 5.844, 11.817], [-0.001, 1.991, 11.817], [1.946, 5.858, 13.288], [1.949, 1.963, 13.286], [5.888, 1.966, 13.284], [5.89, 5.858, 13.29], [3.92, 7.832, 13.908], [3.917, 2.647, 14.11], [3.917, 5.174, 14.108], [1.334, 7.832, 14.177], [6.498, 7.834, 14.181], [7.838, 5.77, 14.553], [7.839, 2.055, 14.54], [1.85, 3.912, 14.65], [5.985, 3.911, 14.654], [2.085, 5.995, 15.996], [2.082, 1.825, 15.998], [5.75, 5.993, 16.0], [5.753, 1.826, 15.994], [0.0, 3.908, 16.183], [7.839, 7.83, 16.205], [3.916, 3.91, 16.192], [3.915, 7.831, 16.471], [5.887, 3.91, 17.623], [1.95, 3.905, 17.634], [7.836, 1.946, 17.704], [7.833, 5.874, 17.7], [1.878, 7.83, 17.815], [5.953, 7.839, 17.807], [3.928, 2.012, 17.831], [3.916, 5.806, 17.83], [5.896, 5.845, 19.303], [5.898, 1.976, 19.318], [1.936, 5.842, 19.3], [1.939, 1.976, 19.3], [7.834, 3.909, 19.269], [7.835, 7.831, 19.346], [3.921, 3.909, 19.335], [3.92, 7.831, 19.319], [1.934, 3.908, 20.906], [1.96, 7.831, 20.86], [5.9, 3.919, 20.926], [5.875, 7.819, 20.882], [7.836, 5.841, 20.907], [7.845, 1.979, 20.917], [3.919, 5.867, 20.871], [3.912, 1.952, 20.882], [3.914, 3.914, 22.475], [3.914, 7.825, 22.468], [7.842, 3.915, 22.52], [7.842, 7.825, 22.469], [5.876, 1.945, 22.481], [5.875, 5.874, 22.495], [1.961, 1.944, 22.491], [1.961, 5.875, 22.476]]}}, {"contact_face": "(100)", "contact_strains_percent": [-4.9, -4.9], "area_angstrom2": 76.9, "formula": "Ga20Ge45Ni49Si50Ti22", "electron_barrier_eV": 0.48, "hole_barrier_eV": 0.55, "interface_energy_J_per_m2": 0.57, "k_mesh": [4, 4, 1], "largest_force_eV_per_angstrom": 0.081, "relaxation_settled": true, "thickest_mixed_layer_angstrom": 2.3, "contact_atoms": 91, "contact_atoms_over_3.6_angstrom_from_the_semiconductors": 49, "structure_from_the_learned_potential": {"lattice_angstrom": [[3.921, 7.841, 0.0], [-7.841, 3.921, 0.0], [-3.348, 2.599, 39.833]], "species": ["Ni", "Ni", "Ni", "Ni", "Ni", "Ni", "Ni", "Ni", "Ni", "Ni", "Ga", "Ga", "Ga", "Ti", "Ga", "Ga", "Ti", "Ti", "Ti", "Ti", "Ni", "Ni", "Ni", "Si", "Ni", "Ni", "Ni", "Si", "Si", "Ni", "Ni", "Si", "Ni", "Si", "Ni", "Ti", "Ge", "Ge", "Ge", "Ge", "Ge", "Si", "Si", "Si", "Si", "Si", "Ge", "Ge", "Ge", "Ge", "Ge", "Si", "Si", "Si", "Si", "Si", "Ge", "Ge", "Ge", "Ge", "Ge", "Si", "Si", "Si", "Si", "Si", "Ge", "Ge", "Ge", "Ge", "Ge", "Si", "Si", "Si", "Si", "Si", "Ge", "Ge", "Ge", "Ge", "Ge", "Si", "Si", "Si", "Si", "Si", "Ge", "Ge", "Ge", "Ge", "Ge", "Si", "Si", "Si", "Si", "Si", "Ge", "Ge", "Ge", "Ge", "Ge", "Si", "Si", "Si", "Si", "Si", "Ge", "Ge", "Ge", "Ge", "Ge", "Si", "Si", "Si", "Si", "Si", "Ti", "Ge", "Ge", "Ge", "Ge", "Ge", "Ni", "Ni", "Si", "Ni", "Si", "Ni", "Si", "Si", "Si", "Ni", "Ni", "Ni", "Ni", "Ni", "Ti", "Ti", "Ti", "Ga", "Ti", "Ti", "Ga", "Ga", "Ga", "Ga", "Ni", "Ni", "Ni", "Ni", "Ni", "Ni", "Ni", "Ni", "Ni", "Ni", "Ga", "Ga", "Ga", "Ga", "Ga", "Ti", "Ti", "Ti", "Ti", "Ti", "Ni", "Ni", "Ni", "Ni", "Ni", "Ni", "Ni", "Ni", "Ni", "Ni", "Ga", "Ga", "Ga", "Ga", "Ga", "Ti", "Ti", "Ti", "Ti", "Ti"], "cartesian_positions_angstrom": [[-6.795, 4.381, -16.313], [2.224, 8.64, -16.309], [-0.61, 8.967, -16.261], [-1.431, 3.691, -16.238], [-4.148, 4.068, -16.212], [-3.286, 9.388, -16.174], [-1.019, 6.316, -16.142], [1.922, 5.877, -16.11], [1.505, 3.264, -16.112], [-3.704, 6.746, -16.095], [-0.213, 2.104, -14.921], [0.724, 7.481, -14.833], [-1.715, 10.569, -14.804], [-2.992, 2.369, -14.704], [-4.776, 8.32, -14.558], [-2.673, 5.107, -14.578], [3.506, 7.289, -14.53], [0.112, 4.768, -14.457], [-5.45, 5.499, -14.367], [-2.003, 7.82, -14.345], [1.863, 6.014, -13.059], [-3.676, 6.724, -12.891], [1.596, 8.665, -12.775], [-1.583, 3.208, -12.711], [-0.83, 9.425, -12.71], [0.054, 1.53, -12.664], [-3.404, 9.392, -12.617], [-6.117, 3.682, -12.581], [-0.087, 7.155, -12.448], [-1.63, 5.497, -12.412], [-3.781, 3.947, -12.284], [-5.204, 8.027, -11.976], [0.403, 4.037, -11.894], [3.27, 7.426, -11.816], [-5.698, 5.812, -11.502], [-2.022, 7.905, -10.931], [-3.577, 5.616, -10.687], [-3.841, 2.216, -10.633], [-0.017, 2.248, -10.415], [-0.01, 5.751, -10.365], [-3.976, 9.692, -10.21], [-5.776, 5.862, -9.16], [-1.99, 1.979, -9.094], [-1.855, 9.838, -9.038], [-1.951, 5.882, -8.956], [1.899, 5.865, -8.922], [-5.867, 3.972, -7.67], [-5.883, 7.769, -7.654], [1.965, 7.883, -7.643], [-1.961, 7.88, -7.609], [-1.973, 3.884, -7.612], [0.018, 7.849, -6.242], [-3.935, 3.922, -6.239], [-3.946, 7.845, -6.244], [0.012, 0.012, -6.258], [0.009, 3.903, -6.246], [-3.921, 1.96, -4.852], [-3.921, 5.881, -4.852], [-3.921, 9.802, -4.852], [0.0, 1.96, -4.852], [0.0, 5.881, -4.852], [1.96, 5.881, -3.465], [-1.96, 1.96, -3.465], [-1.96, 5.881, -3.465], [-1.96, 9.802, -3.465], [-5.881, 5.881, -3.465], [1.96, 7.841, -2.079], [-1.96, 3.921, -2.079], [-1.96, 7.841, -2.079], [-5.881, 3.921, -2.079], [1.96, 3.921, -2.079], [-3.921, 7.841, -0.693], [0.0, 0.0, -0.693], [0.0, 3.921, -0.693], [0.0, 7.841, -0.693], [-3.921, 3.921, -0.693], [-3.921, 9.802, 0.693], [0.0, 1.96, 0.693], [0.0, 5.881, 0.693], [-3.921, 1.96, 0.693], [-3.921, 5.881, 0.693], [-1.96, 5.881, 2.079], [-1.96, 9.802, 2.079], [-5.881, 5.881, 2.079], [1.96, 5.881, 2.079], [-1.96, 1.96, 2.079], [-1.96, 7.841, 3.465], [-5.881, 3.921, 3.465], [1.96, 3.921, 3.465], [1.96, 7.841, 3.465], [-1.96, 3.921, 3.465], [0.0, 3.921, 4.852], [0.0, 7.841, 4.852], [-3.921, 3.921, 4.852], [-3.921, 7.841, 4.852], [0.0, 0.0, 4.852], [-0.005, 5.89, 6.223], [-3.911, 1.954, 6.261], [-3.941, 5.881, 6.242], [-3.891, 9.804, 6.24], [-0.01, 1.947, 6.262], [1.969, 5.881, 7.588], [-1.97, 5.921, 7.602], [-1.945, 9.835, 7.667], [-1.96, 1.934, 7.679], [-5.894, 5.824, 7.661], [-1.979, 3.963, 8.958], [1.949, 3.924, 8.968], [-1.983, 7.867, 9.027], [1.979, 7.758, 9.076], [-5.877, 3.91, 9.144], [-0.025, 3.846, 10.349], [-3.98, 8.008, 10.408], [-0.017, 7.759, 10.441], [-3.859, 3.981, 10.454], [-3.901, 11.714, 10.615], [2.11, 5.951, 11.57], [-3.162, 1.923, 11.687], [-0.564, 2.014, 11.825], [-0.594, 5.507, 11.937], [-3.747, 6.218, 11.926], [-3.081, 9.741, 11.992], [-0.022, 7.583, 12.695], [-3.596, 4.123, 12.705], [-5.83, 7.729, 12.876], [-7.75, 3.926, 13.019], [-1.9, 8.426, 13.653], [-2.053, 5.998, 13.649], [-5.55, 3.75, 13.658], [1.911, 7.493, 13.777], [-1.878, 3.241, 13.798], [0.751, 5.431, 13.96], [-4.495, 9.358, 13.954], [-0.009, 9.81, 13.963], [0.32, 2.616, 13.986], [-4.809, 6.031, 14.027], [-0.315, 7.202, 15.515], [-3.547, 4.414, 15.52], [-2.609, 10.127, 15.595], [-3.123, 7.285, 15.6], [-1.322, 1.43, 15.65], [-5.88, 7.772, 15.64], [-0.759, 4.366, 15.712], [-6.35, 5.034, 15.727], [2.403, 6.544, 15.982], [-0.004, 9.717, 16.249], [-4.646, 6.159, 17.17], [0.349, 2.691, 17.222], [-4.203, 8.835, 17.231], [-1.983, 5.799, 17.275], [-3.858, 11.719, 17.321], [0.727, 5.422, 17.309], [-1.634, 8.415, 17.386], [-2.272, 3.155, 17.391], [-5.103, 3.577, 17.409], [1.19, 8.076, 17.486], [-1.138, 1.498, 18.9], [-3.519, 4.647, 18.954], [-5.868, 7.742, 18.797], [-0.409, 6.942, 18.92], [-2.724, 10.106, 18.87], [2.412, 6.524, 18.878], [0.005, 9.739, 18.944], [-6.253, 5.074, 18.903], [-0.765, 4.238, 18.907], [-3.176, 7.326, 18.894], [1.217, 8.123, 20.396], [-5.113, 3.46, 20.508], [0.418, 2.683, 20.512], [-1.961, 5.821, 20.51], [-4.294, 8.888, 20.484], [0.826, 5.386, 20.425], [-1.596, 8.514, 20.433], [-3.878, 11.665, 20.464], [-2.321, 3.065, 20.502], [-4.726, 6.233, 20.551], [-0.765, 4.279, 22.048], [-3.091, 7.377, 22.139], [2.348, 6.561, 22.012], [0.027, 9.669, 22.016], [-6.291, 5.011, 22.085], [-1.165, 1.458, 22.042], [-3.514, 4.656, 22.061], [-5.895, 7.804, 22.079], [-0.35, 6.969, 22.049], [-2.738, 10.056, 22.057]]}, "structure_relaxed_in_r2scan": {"lattice_angstrom": [[3.921, 7.841, 0.0], [-7.841, 3.921, 0.0], [-3.358, 2.602, 39.842]], "species": ["Ni", "Ni", "Ni", "Ni", "Ni", "Ni", "Ni", "Ni", "Ni", "Ni", "Ga", "Ga", "Ga", "Ti", "Ga", "Ga", "Ti", "Ti", "Ti", "Ti", "Ni", "Ni", "Ni", "Si", "Ni", "Ni", "Ni", "Si", "Si", "Ni", "Ni", "Si", "Ni", "Si", "Ni", "Ti", "Ge", "Ge", "Ge", "Ge", "Ge", "Si", "Si", "Si", "Si", "Si", "Ge", "Ge", "Ge", "Ge", "Ge", "Si", "Si", "Si", "Si", "Si", "Ge", "Ge", "Ge", "Ge", "Ge", "Si", "Si", "Si", "Si", "Si", "Ge", "Ge", "Ge", "Ge", "Ge", "Si", "Si", "Si", "Si", "Si", "Ge", "Ge", "Ge", "Ge", "Ge", "Si", "Si", "Si", "Si", "Si", "Ge", "Ge", "Ge", "Ge", "Ge", "Si", "Si", "Si", "Si", "Si", "Ge", "Ge", "Ge", "Ge", "Ge", "Si", "Si", "Si", "Si", "Si", "Ge", "Ge", "Ge", "Ge", "Ge", "Si", "Si", "Si", "Si", "Si", "Ti", "Ge", "Ge", "Ge", "Ge", "Ge", "Ni", "Ni", "Si", "Ni", "Si", "Ni", "Si", "Si", "Si", "Ni", "Ni", "Ni", "Ni", "Ni", "Ti", "Ti", "Ti", "Ga", "Ti", "Ti", "Ga", "Ga", "Ga", "Ga", "Ni", "Ni", "Ni", "Ni", "Ni", "Ni", "Ni", "Ni", "Ni", "Ni", "Ga", "Ga", "Ga", "Ga", "Ga", "Ti", "Ti", "Ti", "Ti", "Ti", "Ni", "Ni", "Ni", "Ni", "Ni", "Ni", "Ni", "Ni", "Ni", "Ni", "Ga", "Ga", "Ga", "Ga", "Ga", "Ti", "Ti", "Ti", "Ti", "Ti"], "cartesian_positions_angstrom": [[-6.787, 4.414, -16.338], [2.227, 8.619, -16.303], [-0.62, 8.946, -16.267], [-1.455, 3.708, -16.23], [-4.148, 4.097, -16.195], [-3.266, 9.36, -16.177], [-1.036, 6.334, -16.129], [1.96, 5.877, -16.141], [1.528, 3.251, -16.128], [-3.698, 6.751, -16.139], [-0.213, 2.116, -14.905], [0.734, 7.462, -14.827], [-1.717, 10.575, -14.816], [-3.01, 2.37, -14.705], [-4.774, 8.315, -14.553], [-2.687, 5.128, -14.565], [3.536, 7.281, -14.534], [0.117, 4.79, -14.461], [-5.458, 5.493, -14.336], [-2.015, 7.816, -14.326], [1.856, 6.012, -13.05], [-3.658, 6.716, -12.855], [1.594, 8.683, -12.778], [-1.539, 3.216, -12.765], [-0.806, 9.395, -12.705], [0.063, 1.529, -12.625], [-3.39, 9.387, -12.592], [-6.104, 3.665, -12.601], [-0.087, 7.152, -12.429], [-1.611, 5.476, -12.43], [-3.765, 3.896, -12.314], [-5.205, 8.023, -12.0], [0.405, 4.046, -11.864], [3.282, 7.417, -11.865], [-5.685, 5.824, -11.469], [-2.064, 7.865, -10.949], [-3.574, 5.512, -10.688], [-3.885, 2.224, -10.615], [0.006, 2.286, -10.379], [-0.012, 5.738, -10.343], [-3.97, 9.719, -10.214], [-5.769, 5.85, -9.137], [-1.998, 1.978, -9.108], [-1.85, 9.847, -9.004], [-1.969, 5.888, -8.94], [1.903, 5.872, -8.909], [-5.875, 3.979, -7.643], [-5.881, 7.77, -7.648], [1.966, 7.885, -7.64], [-1.961, 7.88, -7.596], [-1.982, 3.873, -7.611], [0.022, 7.846, -6.238], [-3.935, 3.92, -6.23], [-3.943, 7.848, -6.236], [0.002, 0.012, -6.247], [0.007, 3.902, -6.246], [-3.921, 1.96, -4.852], [-3.921, 5.881, -4.852], [-3.921, 9.802, -4.852], [0.0, 1.96, -4.852], [0.0, 5.881, -4.852], [1.96, 5.881, -3.465], [-1.96, 1.96, -3.465], [-1.96, 5.881, -3.465], [-1.96, 9.802, -3.465], [-5.881, 5.881, -3.465], [1.96, 7.841, -2.079], [-1.96, 3.921, -2.079], [-1.96, 7.841, -2.079], [-5.881, 3.921, -2.079], [1.96, 3.921, -2.079], [-3.921, 7.841, -0.693], [0.0, 0.0, -0.693], [0.0, 3.921, -0.693], [0.0, 7.841, -0.693], [-3.921, 3.921, -0.693], [-3.921, 9.802, 0.693], [0.0, 1.96, 0.693], [0.0, 5.881, 0.693], [-3.921, 1.96, 0.693], [-3.921, 5.881, 0.693], [-1.96, 5.881, 2.079], [-1.96, 9.802, 2.079], [-5.881, 5.881, 2.079], [1.96, 5.881, 2.079], [-1.96, 1.96, 2.079], [-1.96, 7.841, 3.465], [-5.881, 3.921, 3.465], [1.96, 3.921, 3.465], [1.96, 7.841, 3.465], [-1.96, 3.921, 3.465], [0.0, 3.921, 4.852], [0.0, 7.841, 4.852], [-3.921, 3.921, 4.852], [-3.921, 7.841, 4.852], [0.0, 0.0, 4.852], [0.007, 5.89, 6.217], [-3.904, 1.955, 6.254], [-3.933, 5.883, 6.242], [-3.884, 9.803, 6.234], [-0.001, 1.95, 6.258], [1.98, 5.889, 7.582], [-1.951, 5.907, 7.584], [-1.935, 9.824, 7.651], [-1.95, 1.939, 7.667], [-5.886, 5.835, 7.662], [-1.965, 3.964, 8.958], [1.96, 3.947, 8.971], [-1.938, 7.846, 9.002], [2.01, 7.766, 9.083], [-5.864, 3.903, 9.129], [-0.02, 3.854, 10.358], [-3.924, 7.952, 10.368], [0.017, 7.745, 10.439], [-3.853, 3.972, 10.433], [-3.866, 11.714, 10.599], [2.017, 5.901, 11.557], [-3.152, 1.918, 11.664], [-0.552, 2.007, 11.835], [-0.562, 5.451, 12.04], [-3.781, 6.196, 11.92], [-3.179, 9.665, 11.92], [-0.064, 7.576, 12.687], [-3.609, 4.102, 12.683], [-5.84, 7.724, 12.906], [-7.744, 3.848, 12.936], [-1.935, 8.45, 13.629], [-2.091, 5.99, 13.64], [-5.562, 3.766, 13.685], [1.91, 7.501, 13.718], [-1.922, 3.23, 13.813], [0.807, 5.452, 14.025], [-4.415, 9.278, 13.982], [-0.017, 9.78, 13.946], [0.283, 2.634, 14.023], [-4.832, 6.039, 14.012], [-0.335, 7.248, 15.479], [-3.563, 4.424, 15.502], [-2.582, 10.136, 15.606], [-3.128, 7.305, 15.572], [-1.35, 1.423, 15.631], [-5.887, 7.761, 15.63], [-0.788, 4.357, 15.694], [-6.325, 5.029, 15.754], [2.398, 6.563, 15.939], [-0.001, 9.74, 16.243], [-4.626, 6.18, 17.172], [0.326, 2.68, 17.202], [-4.2, 8.853, 17.198], [-1.98, 5.816, 17.259], [-3.867, 11.718, 17.329], [0.7, 5.441, 17.246], [-1.637, 8.429, 17.391], [-2.296, 3.176, 17.432], [-5.088, 3.586, 17.46], [1.175, 8.076, 17.49], [-1.15, 1.504, 18.894], [-3.521, 4.669, 18.972], [-5.878, 7.762, 18.769], [-0.417, 6.944, 18.921], [-2.737, 10.109, 18.874], [2.401, 6.52, 18.857], [-0.012, 9.731, 18.952], [-6.262, 5.1, 18.892], [-0.76, 4.262, 18.893], [-3.18, 7.336, 18.885], [1.221, 8.113, 20.39], [-5.131, 3.481, 20.499], [0.411, 2.697, 20.506], [-1.974, 5.84, 20.525], [-4.306, 8.881, 20.491], [0.831, 5.388, 20.429], [-1.615, 8.507, 20.446], [-3.886, 11.676, 20.453], [-2.312, 3.084, 20.49], [-4.738, 6.246, 20.553], [-0.768, 4.286, 22.037], [-3.108, 7.381, 22.172], [2.354, 6.564, 21.997], [0.03, 9.684, 22.001], [-6.307, 5.017, 22.105], [-1.165, 1.467, 22.054], [-3.531, 4.668, 22.074], [-5.906, 7.809, 22.086], [-0.346, 6.976, 22.048], [-2.742, 10.053, 22.066]]}}], "notes_on_the_results": {"notes": ["in 1 of its 2 cells the two crystals have mixed, so the interface isn't abrupt: the barrier there is that of the mixed layer found, and not of the contact's own crystal and face, and the interface energy includes the heat of that reaction, as far as this thin cell and short search let it go", "the search could add or remove atoms at the chemical potentials given, as if from a reservoir, and the interface energy includes what that gained; had the two crystals been their only source, with pure elements left over, the same cells would give 1.05 J/m², or less if those elements reacted in turn"]}, "run_times": ["structure search with the learned potential PET-MAD, 5 runs (150 to 211 atoms): 742 to 1,255 s each on 16 vCPUs (AMD EPYC, Intel Xeon).", "r²SCAN relaxation in our DFT code, 2 runs (150 to 186 atoms): 198 to 224 s each on 16 vCPUs (AMD EPYC, Intel Xeon).", "r²SCAN single point in our DFT code (150 atoms): 912 s on 16 vCPUs (AMD EPYC).", "r²SCAN single point in our DFT code (186 atoms): 266 s on 60 vCPUs (AMD EPYC)."]}